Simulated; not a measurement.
{"formula": "CsCrNpS4", "space_group": "P-1", "property": "refractive index and optical absorption", "method": {"name": "r²SCAN+rVV10 by independent particles, moved to HSE06's gap, without excitons, local fields, phonons or spin–orbit coupling", "program": "dft", "known_error": "We have no test on magnets, and in our tests on 54 other crystals with direct gaps over 1.2 eV, it missed the refractive index measured below the gap by 3% on average."}, "notes": ["Spin–orbit coupling, which is left out, splits a partly filled f shell, and may change the gap and this spectrum markedly.", "HSE06 can open a false gap in a magnetic chalcogenide, pnictide or intermetallic compound of V, Cr, Fe, Co or Ni that is really a metal, or make a real gap far too wide: in one of our tests three times the measured one.", "The onsets share the error of HSE06's gap. We have no test on such magnets, and in our tests on four magnetic dioxides of actinides HSE06 missed the measured gap by 0.3 eV on average.", "Coordinates of k are in the reciprocal axes of the conventional cell.", "The remaining notes are on the crystal's structure and ground state.", "A partly filled 5f shell has several states in r²SCAN, and a calculation can end in one that is up to 0.1 eV per atom above the lowest, with another gap and another ranking of the magnetic orders. An order of the 5f electrons can distort a crystal far more here than it really does: in our tests it strained a cubic one by 3.5%.", "The ground state's moments on neptunium are the spins alone, without the orbital moments that spin–orbit coupling brings. The real moments on neptunium, and their order, may be quite different, or they may vanish.", "r²SCAN puts the filled 5f levels of neptunium too high and the empty ones too low, so the real gap may be much wider than r²SCAN's.", "r²SCAN+rVV10 can choose the wrong magnetic order, or give one to a crystal that really has none."], "caution": "Some of these results are doubtful; see the notes after them.", "values": {"refractive_index_at_long_wavelengths": 2.83, "electronic_permittivity": 7.99, "refractive_index_at_589_nm": 2.12, "refractive_index_at_589_nm_by_polarisation": {"at 17° from a": 1.62, "at 17° from b": 2.39, "at 6° from c": 2.44}, "birefringence_at_long_wavelengths": 0.933, "birefringence_at_589_nm": 0.826, "abbe_number": null, "onset_of_direct_absorption_at_1_per_μm_eV": 1.19, "onset_above_band_gap_eV": 0.1, "onset_of_direct_absorption_at_10_per_μm_eV": 1.24, "direct_absorption_at_589_nm_per_μm": 19, "efficiency_of_an_ideal_solar_cell_0.5_μm_thick_by_direct_absorption_percent": 29.4}, "structure": {"cell": {"a": 6.5, "b": 6.661, "c": 9.401, "alpha": 89.46, "beta": 70.29, "gamma": 84.27}, "sites": [["Cs", "2i", 0.2261, 0.2524, 0.0621], ["Cr", "2i", 0.2823, 0.7548, 0.3299], ["Np", "2i", 0.2753, 0.2832, 0.5437], ["S", "2i", 0.0737, 0.7644, 0.1913], ["S", "2i", 0.0809, 0.7189, 0.5635], ["S", "2i", 0.4704, 0.5089, 0.7118], ["S", "2i", 0.499, 0.0072, 0.6915]], "relaxed_in": "r²SCAN+rVV10", "starting_structure": "a calculated one from the Alexandria database"}, "ground_state": {"method": "r²SCAN+rVV10", "program": "dft", "energy_above_hull_meV_per_atom": 78, "magnetic_order": "ferromagnetic", "kind_of_order_is_decided_in_this_method": false}, "notes_on_the_results": {"notes": ["Every transition is moved up by 0.73 eV, which makes the least direct gap 1.19 eV, as in HSE06. The band gap in HSE06 is 1.08 eV, and without phonons nothing is absorbed between the two.", "The transition across r²SCAN+rVV10's least direct gap, at a point near k = (−0.25, 0.04, 0.03), is weak: its Kane energy 2|p|²/m is 0.22 eV, as a mean over polarisations. The first transition at that point whose mean Kane energy is 1 eV or more lies 2.98 eV higher. But absorption is strong just above that gap, so the transition across the least direct gap doesn't describe the edge.", "Some polarisation reaches 1 per μm at 1.19 eV, and at 1.41 eV all of them do, a spread of 0.22 eV. The first polarisation lies at 6° from a and the last nearly perpendicular to the ab plane, 85° apart.", "Up to 8 eV, the mean ε₂, smoothed by 0.1 eV, has peaks of 7.2 at 1.4 eV and 6.2 at 4.8 eV.", "Light of 589 nm lies above the direct gap, so the index there is the real part of a complex one, which we haven't tested and which can change fast with the wavelength. The mean index doesn't rise from 656 nm to 486, where it is 2.38 and 2.12, so it has no Abbe number.", "Sunlight (AM1.5G) offers 44.5 mA/cm² above the band gap of 1.08 eV, of which a film 500 nm thick on a mirror, with no reflection at its front, absorbs 40.5 by direct transitions. With only the radiative loss of a perfect absorber with that gap, a film's efficiency would be 29.4%. That is as uncertain as the absorption near the edge.", "The shift exceeds the gap that it corrects, so the strength of the absorption near the edge is uncertain. Where that absorption is strong, the index is uncertain too, even at long wavelengths. In a magnet one shift for all transitions is crude, and those within an ion's own shell, which colour many such crystals, are missing. With Np, spin–orbit coupling could lower the edge by anything from almost nothing to about 1.2 eV, and no value from this spectrum is corrected for that. If p, d or f levels of Np form a band edge, spin–orbit coupling mixes them, which can brighten a weak or forbidden transition, though not one that parity forbids, and can shrink the spread between polarisations. r²SCAN+rVV10 misplaces the f levels of Np, so the transitions from or to them are unreliable.", "The remaining notes are on the crystal's structure and ground state.", "The crystal's relaxation began in space group P2_1/m with 14 atoms in the primitive cell, and didn't keep that symmetry.", "The magnetic order is undecided, since an order that lay near or below parallel spins in rougher runs has no final run on this structure."]}, "run_times": {"this_property": ["HSE06 single point with band energies, with its SCF unconverged, 2 runs (14 atoms, 24 k-points, bands at 9 k-points, spin-polarised): 1.9 to 4.5 min each on 16 vCPUs (Intel Xeon).", "PBEsol+U single point, 2 runs (14 atoms, 12 k-points, spin-polarised): 32 s to 3.8 min each on 4 vCPUs (Intel Xeon).", "PBEsol+U search for the lowest filling of the orbitals (14 atoms, 12 k-points, spin-polarised, light settings): 4.7 min on 4 vCPUs (Intel Xeon).", "HSE06 single point with band energies (14 atoms, 24 k-points, bands at 9 k-points, spin-polarised): 21 min on 16 vCPUs (Intel Xeon).", "r²SCAN+rVV10 single point with independent-particle optics, 2 runs (14 atoms, 120 k-points, spin-polarised): 4.3 min (1 k-point for the optics, 53 empty bands) and 17 min (103 empty bands, k·p interpolation between the k-points) on 16 vCPUs.", "Together these used 14 vCPU-hours."]}}